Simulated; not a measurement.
{"formula": "Sr2CoPdIn4", "space_group": "Amm2", "property": "altermagnetism and spin splitting", "method": {"name": "r²SCAN", "program": "dft", "known_error": "Its classing of a given order agreed with a second analysis for all 137 antiferromagnets in our tests, so it is as sure as the calculated order and structure."}, "notes": ["The remaining notes are on the crystal's structure and ground state.", "r²SCAN puts the magnetic metals Cr, Fe and Co too low in energy beside many of their compounds, so one that has been made can seem unstable, most of all where that element is among its competing phases.", "r²SCAN can give a metal moments that are too large, or that the real one lacks, and can choose the wrong order."], "caution": "The crystal's structure or ground state is in some doubt; see the notes after the results.", "structure": {"cell": {"a": 7.901, "b": 4.432, "c": 11.304}, "sites": [["Sr", "2a", 0, 0, 0], ["Sr", "2b", 0.5, 0, 0.1124], ["Co", "2a", 0, 0, 0.28], ["Pd", "2b", 0.5, 0, 0.8358], ["In", "4c", 0.1919, 0, 0.7141], ["In", "4c", 0.3015, 0, 0.3975]], "relaxed_in": "r²SCAN", "starting_structure": "a calculated one from the Open Quantum Materials Database"}, "values": {"is_altermagnet": false, "largest_spin_moment_within_a_sphere_μB": 1.69}, "ground_state": {"method": "r²SCAN", "program": "dft", "energy_above_hull_meV_per_atom": 128, "magnetic_order": "antiferromagnetic", "kind_of_order_is_decided_in_this_method": false}, "notes_on_the_results": {"notes": ["In the calculated order, spins are parallel out to 4.43 Å, and opposed in half of the Co–Co pairs at 6.07 Å and in all at 7.90 Å. The real crystal's pattern can be another.", "It isn't an altermagnet, since a translation takes one spin's atoms to the other's, which makes the two spins' bands the same at every k-point. None of the orders that were searched is one.", "The remaining notes are on the crystal's structure and ground state.", "The magnetic order is undecided, since the lowest states are too close to rank with confidence."]}}